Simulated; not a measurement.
{"formula": "RbYHgTe3", "space_group": "Cmcm", "property": "Bader charges", "method": {"name": "r²SCAN+rVV10, with Bader's analysis of the density", "program": "our DFT code", "known_error": "In our tests on over 100 crystals, our DFT code's and VASP's mean charges of an element differed by 0.01 e in the median, and by about 0.3 e at most, in perchlorates, where our DFT code's match a calculation with all the electrons."}, "notes": ["Sites are numbered by element in the order of the structure's list, and are given only where an element's atoms differ by 0.05 e or more.", "A Bader charge is not an oxidation state: in a salt it's usually smaller, and in an alloy it also counts how the atoms share the space.", "Our own script averages the atoms' charges, and gives any maximum of the density on a bond between two like atoms of a non-metal or metalloid to those atoms.", "The values leave out spin–orbit coupling.", "The remaining notes are on the crystal's structure and ground state.", "The gap in r²SCAN+rVV10 is typically 20 to 30% too narrow, by our tests.", "With spin–orbit coupling a gap in r²SCAN+rVV10 is usually too narrow, so it needn't be nearer the real one than the gap without."], "values": {"mean_charges_e": {"Rb": 0.8, "Y": 1.88, "Hg": 0.0, "Te": -0.9}, "charges_of_unlike_sites_e": {"Te1": -0.83, "Te2": -0.93}, "mean_basin_volumes_Å3": {"Rb": 29.0, "Y": 16.5, "Hg": 26.5, "Te": 45.7}}, "structure": {"cell": {"a": 4.467, "b": 15.969, "c": 11.723}, "sites": [["Rb", "4c", 0, 0.2461, 0.25], ["Y", "4a", 0, 0, 0], ["Hg", "4c", 0, 0.5431, 0.25], ["Te", "4c", 0, 0.9286, 0.25], ["Te", "8f", 0, 0.3685, 0.5452]], "relaxed_in": "r²SCAN+rVV10", "starting_structure": "a calculated one from the Alexandria database"}, "ground_state": {"method": "r²SCAN+rVV10", "program": "our DFT code", "energy_above_hull_meV_per_atom": 0, "magnetic_order": "none"}, "run_times": {"this_property": ["Our DFT code, r²SCAN+rVV10 single point with Bader charges (12 atoms, 120 k-points): 30 s on 4 vCPUs (AMD EPYC)."]}}